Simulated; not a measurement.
{"formula": "Sr2AgZn4In3", "space_group": "P-4m2", "property": "relaxed structure and formation energy", "method": {"name": "r²SCAN", "program": "dft", "known_error": "On alloys and other crystals with few anions or none in our tests, it missed measured formation enthalpies by 0.05 eV per atom and volumes by 1.5% on average. Its competing phases and elements may have used any of our builds. Put on one zero, their energies agreed within 0.13 meV per atom in nine of ten, but about one magnetic run in fifty ended in another state."}, "notes": ["A learned potential took the relaxation's first steps, and DFT finished it. No distortion of lower symmetry was looked for, except any that an order of spins or orbitals brings, so the crystal may be unstable against one.", "The hull is built from a list of measured and predicted phases of these elements, in the same method. Most of those were relaxed by a learned potential and then loosely by DFT, which in a few left the potential's cell as it was.", "In our tests the cohesive energies of 22 transition metals missed by 0.4 eV per atom on average, and a compound carries its elements' errors in proportion.", "The states at the Fermi level are averaged over about 0.1 eV.", "A label such as Zn1 counts that element's sites, in the structure's order.", "The formation energy is relative to fcc Sr (ferromagnetic in r²SCAN, unlike the real metal; the moments lower that metal by about 8 meV per Sr atom), fcc Ag, hcp Zn and tetragonal In.", "Our list of phases has no other structure of this formula, so none was compared."], "structure": {"cell": {"a": 4.567, "c": 11.177}, "sites": [["Sr", "2g", 0, 0.5, 0.2489], ["Ag", "1a", 0, 0, 0], ["Zn", "1c", 0.5, 0.5, 0.5], ["Zn", "1d", 0, 0, 0.5], ["Zn", "2g", 0, 0.5, 0.8721], ["In", "1b", 0.5, 0.5, 0], ["In", "2g", 0, 0.5, 0.6333]], "relaxed_in": "r²SCAN", "before_relaxation": {"source": "a calculated one from the Alexandria database", "space_group": "P-4m2", "cell": {"a": 4.608, "c": 11.332}, "sites": [["Sr", "2g", 0, 0.5, 0.2491], ["Ag", "1a", 0, 0, 0], ["Zn", "1c", 0.5, 0.5, 0.5], ["Zn", "1d", 0, 0, 0.5], ["Zn", "2g", 0, 0.5, 0.8707], ["In", "1b", 0.5, 0.5, 0], ["In", "2g", 0, 0.5, 0.6337]]}}, "values": {"formation_energy_eV_per_atom": -0.32, "energy_above_hull_meV_per_atom": 74, "cohesive_energy_eV_per_atom": 2.27, "band_gap_eV": 0.0, "states_at_fermi_level_per_eV_per_atom": 0.48, "unenhanced_sommerfeld_coefficient_mJ_per_K2_per_mol_of_atoms": 1.13, "density_g_per_cm3": 6.33, "volume_Å3_per_atom": 23.31, "magnetic_order": "none", "dimensions_of_bonding": 3, "is_polar": false, "nearest_neighbours_Å": {"Zn–In": 2.67, "Ag–Zn": 2.69, "Sr–In": 3.49}, "neighbours": {"Sr": "6 In (4 at 3.49 and 2 at 3.60 Å), 8 Zn (4 at 3.50 and 4 at 3.62 Å) and 2 Ag at 3.60 Å", "Ag": "4 Zn at 2.69 Å, 4 In at 3.23 Å and 4 Sr at 3.60 Å [distorted cuboctahedron]", "Zn1 and Zn2": "4 In at 2.73 Å, 4 Zn at 3.23 Å and 4 Sr at 3.62 Å [distorted cuboctahedron]", "Zn3": "3 In (1 at 2.67 and 2 at 2.69 Å), 2 Ag at 2.69 Å and 4 Sr at 3.50 Å", "In1": "4 Zn at 2.69 Å, 4 Ag at 3.23 Å and 4 Sr at 3.60 Å [distorted cuboctahedron]", "In2": "5 Zn (1 at 2.67 and 4 at 2.73 Å) and 4 Sr at 3.49 Å"}, "lowest_mixture_of_other_formulas": [{"formula": "SrIn2", "space_group": "P6_3/mmc", "share_of_atoms": 0.45, "formation_energy_eV_per_atom": -0.621, "structure_is_from": "the Materials Project"}, {"formula": "Sr4Zn51", "space_group": "R-3", "share_of_atoms": 0.425, "formation_energy_eV_per_atom": -0.219, "structure_is_from": "the Materials Project"}, {"formula": "SrAg5", "space_group": "P6/mmm", "share_of_atoms": 0.106, "formation_energy_eV_per_atom": -0.181, "structure_is_from": "the Materials Project"}, {"formula": "SrAg8Zn4", "space_group": "I4/mmm", "share_of_atoms": 0.019, "formation_energy_eV_per_atom": -0.135, "structure_is_from": "OQMD"}], "energy_above_that_mixture_meV_per_atom": 74}, "notes_on_the_results": {"notes": ["No lower state came from starting with parallel spins."]}, "run_times": {"relaxation_and_ground_state": ["The learned potential PET-MAD, first guess at the structure, which DFT may not use (10 atoms): 10 s on 4 vCPUs (Intel Xeon).", "r²SCAN single point, 5 runs (10 atoms): from 19 s (128 k-points, spin-polarised, light settings) to 68 s (384 k-points) on 4 vCPUs (Intel Xeon), summing to 3.1 min.", "r²SCAN relaxation (10 atoms, 192 k-points, 5 steps): 6 s on 16 vCPUs (AMD EPYC).", "r²SCAN single point with band energies (10 atoms, 196 k-points, bands at 111 k-points): 42 s on 16 vCPUs (Intel Xeon).", "Together these used 26 vCPU-minutes."]}}